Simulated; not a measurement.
{"formula": "FrK2At3", "space_group": "P-3m1", "property": "refractive index and optical absorption", "method": {"name": "r²SCAN with spin–orbit coupling, by independent particles, with the shift that would give HSE06's gap without the coupling, and without excitons, local fields or phonons", "program": "dft", "known_error": "In our tests it missed 15 measured gaps of compounds of Tl, Pb or Bi by 0.4 eV on average, mostly too low, and eight refractive indices were 4% too high."}, "notes": ["Each transition is smeared by 0.1 eV, which limits how well an onset is placed.", "The onsets rest on HSE06's gap, which is too narrow in such halides, and leave out excitons, which lower a real edge and so take back part of that error. In our tests on five, that gap lay from 1.5 eV under the measured edge of absorption to 0.3 above it.", "The remaining notes are on the crystal's structure and ground state.", "Nearly all the compounds of At and Fr from which the hull is built are copies of like elements' compounds, so a missing competing phase is likelier than usual.", "Spin–orbit coupling, left out unless a result names it, is strong in At. In our r²SCAN tests it raised four astatides' formation energies by 0.2 eV per At atom, lowered KAtF₄'s by as much, and narrowed the astatides' gaps by up to 0.9 eV.", "The gap in r²SCAN+rVV10 is typically 20 to 30% too narrow, by our tests.", "With spin–orbit coupling a gap in r²SCAN+rVV10 is usually too narrow, so it needn't be nearer the real one than the gap without."], "values": {"refractive_index_at_long_wavelengths": 1.85, "electronic_permittivity": 3.43, "refractive_index_at_589_nm": 1.93, "refractive_index_at_589_nm_by_polarisation": {"across c": 1.93, "along c": 1.94}, "birefringence_at_long_wavelengths": 0.012, "birefringence_at_589_nm": 0.017, "abbe_number": 13, "onset_of_direct_absorption_at_1_per_μm_eV": 2.97, "onset_above_band_gap_eV": 0.03, "onset_of_direct_absorption_at_10_per_μm_eV": 4.33, "direct_absorption_at_589_nm_per_μm": 0, "efficiency_of_an_ideal_solar_cell_0.5_μm_thick_by_direct_absorption_percent": 4.8}, "structure": {"cell": {"a": 5.222, "c": 13.064}, "sites": [["Fr", "1a", 0, 0, 0], ["K", "2d", "1/3", "2/3", 0.3471], ["At", "1b", 0, 0, 0.5], ["At", "2d", "1/3", "2/3", 0.8051]], "relaxed_in": "r²SCAN+rVV10", "starting_structure": "a guess, made by putting other elements into another crystal's structure, with its cell estimated from like compounds, by learned potentials and a fit to DFT's volumes"}, "ground_state": {"method": "r²SCAN+rVV10", "program": "dft", "energy_above_hull_meV_per_atom": 26, "magnetic_order": "none"}, "notes_on_the_results": {"notes": ["Every transition is moved up by 0.31 eV, which without the coupling would make the least direct gap 3.77 eV, as in HSE06. The coupling narrows r²SCAN's least direct gap by 0.83 eV, to 2.63 eV, which the shift makes 2.94 eV. It narrows r²SCAN's band gap by 0.83 eV, and the same change turns the 3.77 eV in HSE06 into 2.94 eV.", "The polarisations' onsets lie close together: their spread, from where one reaches 1 per μm to where all do, is 0.03 eV.", "Up to 10 eV, the mean ε₂, smoothed by 0.1 eV, has peaks of 4.2 at 5.6 eV and 4.0 at 7.4 eV.", "Sunlight (AM1.5G) offers 2.2 mA/cm² above the band gap of 2.94 eV, of which a film 500 nm thick on a mirror, with no reflection at its front, absorbs 2.0. With only the radiative loss of a perfect absorber with that gap, a film's efficiency would be 4.8%.", "Without the coupling, by the same functional and shift, absorption would reach 1 per μm at 3.80 eV, which is 0.03 eV above its band gap of 3.77 eV; the index at 589 nm would be 1.87; the Abbe number would be 19.6; a film's efficiency would be 0.3%."]}, "run_times": {"this_property": ["r²SCAN single point, 2 runs (6 atoms): 9 s (36 k-points) and 23 s (144 k-points) on 4 vCPUs (Intel Xeon).", "r²SCAN single point with band energies, 2 runs (6 atoms, 36 k-points): 10 s (bands at 3 k-points) and 31 s (bands at 51 k-points) on 4 vCPUs (Intel Xeon).", "HSE06 single point with band energies (6 atoms, 36 k-points, bands at 3 k-points): 14 s on 16 vCPUs (AMD EPYC).", "r²SCAN+SOC single point with band energies (6 atoms, 36 k-points, with a search for the band edges over many further k-points): 54 s on 16 vCPUs (AMD EPYC).", "r²SCAN+SOC single point with independent-particle optics (6 atoms, 50 k-points, 3,200-point k-mesh for the optics, 102 empty bands): 61 min on 16 vCPUs (AMD EPYC).", "r²SCAN single point with independent-particle optics (6 atoms, 50 k-points, 3,200-point k-mesh for the optics, 51 empty bands): 55 s on 16 vCPUs (AMD EPYC).", "r²SCAN single point with independent-particle optics (6 atoms, 81 k-points, 51 empty bands, k·p interpolation between the k-points): 6.1 min on 4 vCPUs (Intel Xeon).", "Together these used 17 vCPU-hours."]}}